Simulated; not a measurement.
{"formula": "TmPt3", "space_group": "Pm-3m", "property": "relaxed structure and ground state", "method": {"name": "vdW-DF2", "program": "VASP 6.6.1", "in_general": "The crystal is relaxed with density functional theory in VASP, a plane-wave PAW code, using vdW-DF2, a nonlocal van der Waals functional, with spin. DFT starts from a learned potential's guess (PET-MAD or PET-OMat) where that lies near the starting structure, and from the starting structure too where the guess goes far. A few collinear magnetic orders are tried wherever a moment survives, and the relaxation keeps the starting symmetry unless such an order lowers it. All this is at 0 K, for perfectly ordered crystals, without zero-point energy, spin–orbit coupling or a Hubbard U. VASP gives the energies, forces and stresses, and our own optimiser moves the atoms and the cell, with the stress corrected for the finite cutoff.", "caveats": ["Holding 4f in the core can leave false steps in formation energy against La and Lu, which keep it in the valence. We haven't measured them in vdW-DF2. A frozen 4f shell overstates the lanthanides' contraction. In our r²SCAN tests against measured cells, insulators' volumes were typically 2% too large with Pr or Nd and 1 to 2% too small with Dy to Tm, against 0.5% too large with Y, La or Lu.", "Our PAW files hold the 4f electrons of Tm in the core, as those of a trivalent ion, so its 4f moments and levels are left out unless a method treats that shell by name."]}, "notes": ["Tm is calculated as trivalent, with its 4f electrons held in the core, so their moment and levels are left out.", "Holding 4f in the core can leave false steps in formation energy against La and Lu, which keep it in the valence. We haven't measured them in vdW-DF2. A frozen 4f shell overstates the lanthanides' contraction. In our r²SCAN tests against measured cells, insulators' volumes were typically 2% too large with Pr or Nd and 1 to 2% too small with Dy to Tm, against 0.5% too large with Y, La or Lu."], "structure": {"cell": {"a": 4.229}, "sites": [["Tm", "1a", 0, 0, 0], ["Pt", "3c", 0, 0.5, 0.5]], "relaxed_in": "vdW-DF2", "starting_structure": "a measured one from the Crystallography Open Database", "before_relaxation": {"space_group": "Pm-3m", "cell": {"a": 4.04}, "sites": [["Tm", "1a", 0, 0, 0], ["Pt", "3c", 0, 0.5, 0.5]]}}, "values": {"volume_Å3_per_atom": 18.91, "density_g_per_cm3": 16.56, "formation_energy_eV_per_atom": -1.113, "band_gap_eV": 0.0, "magnetic_order_without_4f_moments": "none"}, "measured": ["Measured at an unlisted temperature: a = 4.040 Å (Erdmann and Keller, Journal of Solid State Chemistry 7, 40, 1973; COD 1523571). The relaxed volume is 14.7% larger."], "notes_on_the_results": {"notes": ["Relaxed TmPt₃: space group Pm-3m, 4 atoms in the primitive cell, 18.91 Å³ per atom, 16.56 g/cm³", "Neighbours: Tm has 12 Pt at 2.99 Å [cuboctahedron]. Pt has 4 Tm at 2.99 Å and 8 Pt at 2.99 Å [cuboctahedron].", "Formation energy: −1.113 eV per atom, from hcp Tm (space group P6_3/mmc) and fcc Pt (space group Fm-3m).", "Magnetism: no moments. No lower state came from starting with parallel or opposed spins. Tm's 4f moment is left out, since its 4f electrons are held in the core.", "Band gap (vdW-DF2): none, so it is a metal. The density of states at the Fermi level, averaged over about 0.1 eV, is 0.83 per eV per atom."]}, "run_times": {"this_calculation": ["VASP, vdW-DF2 single point, 10 runs (light settings): from 14 s (4 atoms, 500 k-points) to 70 s (8 atoms, 6×6×6 k-mesh, spin-polarised) on 16 vCPUs, summing to 6.4 min.", "The learned potential PET-OMat, finite-difference Hessian to precondition DFT's relaxation, 2 runs (4 atoms): 9 to 10 s each on 4 vCPUs (AMD EPYC).", "VASP, vdW-DF2 relaxation, 2 runs (4 atoms, 3 steps): 50 s (256 k-points) and 2.2 min (1,458 k-points) on 16 vCPUs (AMD EPYC).", "VASP, vdW-DF2 single point with band energies (4 atoms, 9×9×9 k-mesh, bands at 68 k-points): 36 s on 16 vCPUs (AMD EPYC).", "Together these used 2.7 vCPU-hours."]}}